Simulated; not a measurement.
{"formula": "LaCu3Co4O12", "space_group": "Im-3", "property": "relaxed structure and formation energy", "method": {"name": "r²SCAN+U (U = 3 eV on Cu and 2.3 eV on Co)", "program": "dft", "known_error": "On oxides, oxysalts and halides of mono- and divalent Cu in our tests, each left out of the fit of its elements' energies, it missed measured formation enthalpies by 0.02 eV per atom on average. Its competing phases and elements may have used one too. Put on one zero, their energies agreed within 0.13 meV per atom in nine of ten, but about one magnetic run in fifty ended in another state."}, "notes": ["A learned potential took the relaxation's first steps, and DFT finished it. No distortion of lower symmetry was looked for, except any that an order of spins or orbitals brings, so the crystal may be unstable against one.", "The hull is built from a list of measured and predicted phases of these elements, in the same method. Most of those were relaxed by a learned potential and then loosely by DFT, which in a few left the potential's cell as it was.", "The energies of the metals with a U, and of O₂, F₂ and Cl₂, each have a shift that is fitted to measured formation enthalpies.", "The formation energy is relative to double hcp La, Cu's fitted energy, Co's fitted energy and O₂'s fitted energy.", "Our list of phases has no other structure of this formula, so none was compared.", "In a compound of low-spin Fe, Co or Ni without moments, the gap in r²SCAN+U can be too wide as well as too narrow."], "caution": "Some of these results are doubtful; see the notes after them.", "values": {"formation_energy_eV_per_atom": -1.317, "energy_above_hull_meV_per_atom": 31, "band_gap_eV": 0.71, "gap_is_direct": false, "least_direct_gap_eV": 0.81, "density_g_per_cm3": 6.8, "volume_Å3_per_atom": 9.24, "magnetic_order": "none", "list_of_orders": [{"order": "weak moments", "energy_meV_per_magnetic_atom": 0}, {"order": "no moments", "energy_meV_per_magnetic_atom": 115}], "dimensions_of_bonding": 3, "is_polar": false, "nearest_neighbours_Å": {"Cu–O": 1.86, "Co–O": 1.92, "La–O": 2.57}, "neighbours": {"La": "12 O at 2.57 Å [LaO₁₂ icosahedron]", "Cu": "8 O (4 at 1.86 and 4 at 2.69 Å) [CuO₄ square, angles 86 to 94°; 4 more O at 3.22 Å]", "Co": "6 O at 1.92 Å [CoO₆ octahedron]", "O": "2 Cu at 1.86 and 2.69 Å, 2 Co at 1.92 Å and 1 La at 2.57 Å"}, "shortest_distances_of_other_pairs_Å": {"La–Co": 3.11, "Cu–Co": 3.11, "La–Cu": 3.59, "Cu–Cu": 3.59, "Co–Co": 3.59}, "lowest_mixture_of_other_formulas": [{"formula": "Co3O4", "space_group": "Fd-3m", "share_of_atoms": 0.467, "formation_energy_eV_per_atom": -1.309, "structure_is_from": "the Materials Project"}, {"formula": "LaCu2O4", "space_group": "C2/c", "share_of_atoms": 0.35, "formation_energy_eV_per_atom": -1.874, "structure_is_from": "the Materials Project"}, {"formula": "CuO", "space_group": "C2/c", "share_of_atoms": 0.1, "formation_energy_eV_per_atom": -0.813, "structure_is_from": "the Materials Project"}, {"formula": "O2", "share_of_atoms": 0.083}], "energy_above_that_mixture_meV_per_atom": 31}, "structure": {"cell": {"a": 7.176}, "sites": [["La", "2a", 0, 0, 0], ["Cu", "6b", 0, 0.5, 0.5], ["Co", "8c", 0.25, 0.25, 0.25], ["O", "24g", 0, 0.1767, 0.3108]], "relaxed_in": "r²SCAN+U (U = 3 eV on Cu and 2.3 eV on Co)", "before_relaxation": {"source": "a calculated one from the Alexandria database", "space_group": "Im-3", "cell": {"a": 7.339}, "sites": [["La", "2a", 0, 0, 0], ["Cu", "6b", 0, 0.5, 0.5], ["Co", "8c", 0.25, 0.25, 0.25], ["O", "24g", 0, 0.1737, 0.3101]]}}, "notes_on_the_results": {"notes": ["The relaxed crystal is itself among the listed phases, one built by analogy with a form of YCu₃Co₄O₁₂.", "It has no moments but a trace, of 0.07 μB. Its two spins still fill differently shaped orbitals. That is a mixture of low and high spin, which this method can give near a spin crossover, and which may not be real.", "This is the lowest state found from six collinear starts. The list's distances and energies, per magnetic atom, are from rougher runs with fewer k-points, on the structure relaxed from parallel spins. With the two compared states relaxed and with the full k-points, the best other state whose large spins aren't parallel lies 103 meV per magnetic atom higher. The atoms that count as magnetic here are 1/3 of the Cu.", "Occupations of the d shells' natural orbitals, out of 1 for each spin, with U = 2.3 eV on Co and 3 eV on Cu: Cu, majority 0.99 × 3, 0.98, 0.65 and minority 0.99 × 3, 0.98, 0.62; Co, majority 0.99, 0.98 × 2, 0.34, 0.32 and minority 0.99, 0.98 × 2, 0.32 × 2.", "A run that starts from free atoms' orbitals, with high parallel spins, ends instead in a metal with moments of 1.9 μB. That lies 29 meV per atom above the lowest state that a search of the orbitals finds, with both on a starting guess that a learned potential had relaxed and DFT hadn't.", "The band gap is indirect, from H to Γ. The least direct gap lies at Γ."]}, "run_times": {"relaxation_and_ground_state": ["The learned potential PET-OMat, first guess at the structure, which DFT may not use (20 atoms): 12 s on 4 vCPUs (AMD EPYC).", "r²SCAN+U single point, 15 runs (20 atoms): from 14 s (6×6×6 k-mesh) to 39 s (108 k-points, spin-polarised, light settings) on 4 vCPUs (AMD EPYC), summing to 6.1 min.", "r²SCAN+U single point, 6 runs (spin-polarised): from 11 s (20 atoms, 5×5×5 k-mesh, light settings) to 55 s (40 atoms, 96 k-points, light settings) on 16 vCPUs (AMD EPYC), summing to 2.8 min.", "r²SCAN+U search for the lowest filling of the orbitals, 2 runs (20 atoms, spin-polarised, light settings): 6.4 min (16 k-points) and 11 min (3×3×3 k-mesh) on 4 vCPUs (AMD EPYC).", "r²SCAN+U relaxation, 6 runs (20 atoms): from 15 s (108 k-points, 7 steps) to 50 s (500 k-points, spin-polarised, 4 steps) on 16 vCPUs (AMD EPYC), summing to 3.2 min.", "r²SCAN+U single point with band energies, 3 runs (20 atoms, 6×6×6 k-mesh, spin-polarised): from 19 s (bands at 36 k-points) to 32 s (bands at 159 k-points) on 16 vCPUs (AMD EPYC), summing to 74 s.", "Together these used 3.5 vCPU-hours."]}}